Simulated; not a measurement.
{"formula": "MoAs2", "space_group": "C2/m", "property": "orbital make-up of the electronic states", "method": {"name": "r²SCAN, with Löwdin's projections of the states", "program": "our DFT code", "known_error": "In our tests on 61 crystals, our DFT code and VASP agreed within 0.05 eV on a centre and 1 point on a share nine times in ten, but another choice of orbitals often changes a share by 10 to 60% of itself, and typically moves a centre by 0.1 eV, or by 0.3 for an early metal's d and 0.7 for a metal's p."}, "notes": ["Our DFT code projects the states on free atoms' orbitals, made orthogonal by Löwdin's method, and our own script averages over energy, so counts and shares are approximate.", "A shell's centre is the mean energy of the middle 80% of its filled states, over all its element's atoms, and its marks are the means around their 10% and 90% points. Its count includes its share of the bonds, so a formally empty shell has one too.", "Energies are from the Fermi level, and states are counted down to −17 eV. A shell may have gaps between its marks, so its centre is a mean and needn't be a level. Weight in a distant band can pull a mark far out, and the centre too.", "Densities of states are of both spins, and are converged to about 5%, except beside narrow peaks and in dips. Those at the Fermi level are averaged over about 0.1 eV, so beside a steep edge they take in its tail.", "The rest of the states lies in shells that aren't named, such as most elements' outer s, or in no orbital, as between the atoms. Most metals' empty p shells aren't projected on, so their neighbours' counts and shares take in part of that weight."], "caution": "The crystal's structure or ground state is in some doubt; see the notes after the results.", "structure": {"cell": {"a": 9.066, "b": 3.328, "c": 7.74, "beta": 119.33}, "sites": [["Mo", "4i", 0.1542, 0, 0.2022], ["As", "4i", 0.1457, 0, 0.5316], ["As", "4i", 0.4031, 0, 0.1049]], "relaxed_in": "r²SCAN", "starting_structure": "a calculated one from the Alexandria database"}, "values": {"filled_shells": {"Mo 4d": {"electrons_per_atom": 5.4, "centre_eV": -3.09, "lower_mark_eV": -7.7, "upper_mark_eV": -0.7}, "As 4s": {"electrons_per_atom": 1.6, "centre_eV": -11.75, "lower_mark_eV": -14.0, "upper_mark_eV": -6.4}, "As 4p": {"electrons_per_atom": 3.3, "centre_eV": -4.29, "lower_mark_eV": -8.3, "upper_mark_eV": -2.0}}, "states_at_the_fermi_level_per_eV_per_atom": 0.32, "mean_states_per_eV_per_atom_in_ranges_from_the_fermi_level": {"−1.5 to 0 eV": 0.28, "−0.3 to 0 eV": 0.29, "0 to 0.3 eV": 0.37, "0 to 1.5 eV": 0.59}, "shares_at_the_fermi_level_percent": {"Mo 4d": 62, "As 4p": 28, "As 4s": 6, "the rest": 4}, "states_at_the_fermi_level_per_eV_per_atom_of_its_element": {"Mo 4d": 0.59, "As 4s": 0.027, "As 4p": 0.13}}, "ground_state": {"method": "r²SCAN", "program": "our DFT code", "energy_above_hull_meV_per_atom": 0, "magnetic_order": "none"}, "notes_on_the_results": {"notes": ["Within 1.5 eV of the Fermi level the density of states, per eV and atom and averaged over about 0.1 eV, is highest (0.94) at +1.25 eV. Within 1.5 eV of the Fermi level it is lowest (0.085) at −1.05 eV.", "The remaining notes are on the crystal's structure and ground state.", "Learned potentials relaxed some other structures of this formula and put them higher, and DFT didn't calculate them, so one may still be lower."]}, "run_times": {"this_property": ["Our DFT code, r²SCAN single point with density of states (6 atoms, 12×12×12 k-mesh, 22×22×22 k-mesh for the density of states): 66 s on 16 vCPUs (AMD EPYC)."]}}